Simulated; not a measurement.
{"formula": "La2Pt4SnSi3", "space_group": "P-4m2", "property": "Bader charges", "method": {"name": "r²SCAN, with Bader's analysis of the density", "program": "our DFT code", "known_error": "In our tests on over 100 crystals, our DFT code's and VASP's mean charges of an element differed by 0.01 e in the median, and by about 0.3 e at most, in perchlorates, where our DFT code's match a calculation with all the electrons."}, "notes": ["Sites are numbered by element in the order of the structure's list, and are given only where an element's atoms differ by 0.05 e or more.", "A Bader charge is not an oxidation state: in a salt it's usually smaller, and in an alloy it also counts how the atoms share the space.", "Our own script averages the atoms' charges, and gives any maximum of the density on a bond between two like atoms of a non-metal or metalloid to those atoms.", "Electrons between the atoms, as in an electride, count as an atom's unless the density has a maximum there.", "The values leave out spin–orbit coupling."], "values": {"mean_charges_e": {"La": 1.65, "Pt": -1.43, "Sn": 0.61, "Si": 0.6}, "charges_of_unlike_sites_e": {"Pt1": -1.24, "Pt2": -1.24, "Pt3": -1.62, "Si1": 0.31, "Si2": 0.75}, "mean_basin_volumes_Å3": {"La": 20.5, "Pt": 23.5, "Sn": 17.6, "Si": 13.7}}, "structure": {"cell": {"a": 4.366, "c": 10.152}, "sites": [["La", "2g", 0, 0.5, 0.2441], ["Pt", "1a", 0, 0, 0], ["Pt", "1b", 0.5, 0.5, 0], ["Pt", "2g", 0, 0.5, 0.6402], ["Sn", "1c", 0.5, 0.5, 0.5], ["Si", "1d", 0, 0, 0.5], ["Si", "2g", 0, 0.5, 0.8786]], "relaxed_in": "r²SCAN", "starting_structure": "a calculated one from the Alexandria database"}, "ground_state": {"method": "r²SCAN", "program": "our DFT code", "energy_above_hull_meV_per_atom": 49, "magnetic_order": "none"}, "run_times": {"this_property": ["Our DFT code, r²SCAN single point with Bader charges (10 atoms, 486 k-points): 46 s on 4 vCPUs (AMD EPYC)."]}}